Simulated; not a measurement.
{"formula": "SrFeO2", "space_group": "P4/mmm", "property": "Raman spectrum", "method": {"name": "harmonic modes at Γ, from force constants by displacements in r²SCAN+U", "program": "The DFT code, with our own scripts for the modes and their symmetries", "known_error": "In our tests on 11 magnets with a gap, ten of them with a U, half of 62 measured Raman lines were met within 1.2%, and nine in ten within 3.8%."}, "notes": ["Scattering by magnons is left out.", "The remaining notes are on the crystal's structure and ground state.", "In our tests on oxides, the gap in r²SCAN with a U missed measured ones by 0.5 eV on average, and was about as often too wide as too narrow.", "r²SCAN+U can choose the wrong magnetic order, or give one to a crystal that really has none."], "caution": "The crystal's structure or ground state is in some doubt; see the notes after the results.", "structure": {"cell": {"a": 4.006, "c": 3.456}, "sites": [["Sr", "1a", 0, 0, 0], ["Fe", "1d", 0.5, 0.5, 0.5], ["O", "2e", 0, 0.5, 0.5]], "relaxed_in": "r²SCAN+U (U = 2.5 eV on Fe)", "starting_structure": "a measured one from the Crystallography Open Database"}, "values": {"lines_allowed_by_symmetry": 0, "strongest_line_cm-1": null, "strongest_line_percent_of_area": null, "strongest_line_efficiency_1e-9_per_cm_per_sr": 0, "total_efficiency_1e-9_per_cm_per_sr": 0, "lines": [], "optical_modes_by_where_symmetry_allows_them": {"infrared": "2A2u + 3Eu", "neither Raman nor infrared": "B2u"}}, "ground_state": {"method": "r²SCAN+U", "program": "dft", "energy_above_hull_meV_per_atom": 26, "magnetic_order": "antiferromagnetic"}, "notes_on_the_results": {"notes": ["There is no first-order Raman line. Weaker scattering by pairs of phonons isn't calculated.", "A separate calculation of its harmonic spectrum, by frozen waves, found no imaginary mode at its own wavevectors.", "The remaining notes are on the crystal's structure and ground state.", "The lowest calculated mixture of competing phases rests on the fitted energy of Fe, with which that metal's compounds are usually off by 0.1 eV for each of its atoms, and seldom by over 0.3. Alloys and other metal-rich compounds of Fe are left out in r²SCAN+U, and one of them might lower the mixture."]}, "run_times": {"this_property": ["r²SCAN+U finite-difference Γ-point phonons with their ground state (8 atoms, 5×5×5 k-mesh, spin-polarised): 32 s on 16 vCPUs (Intel Xeon)."]}}